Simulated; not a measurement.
{"formula": "Ca2CoReO6", "space_group": "P2_1/c", "property": "lattice thermal conductivity", "of": {"temperature_K": 300}, "method": {"name": "the phonons' Boltzmann equation with three-phonon, four-phonon and isotope scattering but none by electrons or spins, and wave-like tunnelling between branches, on forces from r²SCAN+U", "program": "The DFT code, phono3py 4.13 and FourPhonon 1.3, with our own scripts for the force constants", "known_error": "Our test against measurement left out runs that failed such a check."}, "notes": ["The crystal is taken as perfectly ordered, and any mixing of its elements on one kind of site, as in a solid solution, would usually lower the conductivity, and greatly if their masses differ widely.", "The supercells' electrons are smeared by 0.2 eV, which weakens any anomaly that comes from the Fermi surface.", "Wavevectors q are in the reciprocal axes of the conventional cell.", "The values leave out spin–orbit coupling.", "The remaining notes are on the crystal's structure and ground state.", "The magnetic orders were compared without spin–orbit coupling, which is strong on Re, and can change which is lowest.", "r²SCAN+U can choose the wrong magnetic order, or give one to a crystal that really has none."], "caution": "Some of these results are doubtful; see the notes after them.", "values": {"conductivity_W_per_m_K": null}, "structure": {"cell": {"a": 5.348, "b": 5.614, "c": 9.379, "beta": 124.89}, "sites": [["Ca", "4e", 0.2372, 0.0585, 0.7494], ["Co", "2a", 0, 0, 0], ["Re", "2d", 0.5, 0, 0.5], ["O", "4e", 0.1729, 0.1859, 0.4581], ["O", "4e", 0.2601, 0.7125, 0.4469], ["O", "4e", 0.3497, 0.0337, 0.2577]], "relaxed_in": "r²SCAN+U (U = 2.3 eV on Co)", "starting_structure": "a calculated one from the Open Quantum Materials Database"}, "ground_state": {"method": "r²SCAN+U", "program": "dft", "energy_above_hull_meV_per_atom": 0, "magnetic_order": "ferrimagnetic"}, "notes_on_the_results": {"notes": ["The conductivity isn't settled, since the fitted force constants miss the cubic forces by 28.8%, where the limit is 25%. That is a failure of the fit, which in a magnet or a metal can come of the electrons changing their state as the atoms move.", "The solution itself came to 4.58 W/(m K), as a mean over directions. That and the figures below may be far off, and count as no values. The force constants were fitted to the forces in 70 randomly displaced supercells, without the long-range forces of Born charges, which need a gap.", "By direction, the solution came to 4.29 W/(m K) along a, 4.12 along b and 4.93 along c, and its principal values are 4.12, 4.29 and 5.34. The lowest lies along b.", "The forces are those of the ferrimagnetic state that was calculated, at 0 K. Heat that the spins carry is left out, and so is their scattering of phonons. That scattering would lower the lattice's part, above all where the spins are disordered. In r²SCAN+U the crystal has no gap, or one of under 0.1 eV. Heat that electrons carry, which is most of a good metal's, is left out, and so is their scattering of phonons. In our test, InAs, InSb and black phosphorus, whose calculated gaps are under 0.1 eV, came within 13% of their measured conductivities. Cu, TiC and θ-TaN came within 15% of the lattice's part in published calculations that have that scattering, but W was 4 times as high. Al was about 2 to 3.5 times as high as published even without it. TiN, HfN, TaC and NbC, which were checked for their high values, were 4 to 9 times as high as published lattice parts.", "The heat capacity is 2.87 MJ/(m³ K). In displacements as large as classical thermal motion's, the cubic forces are 17% of the harmonic ones. The strongest bonds set that figure, which says little of a loosely held atom. Over all the modes, most of which carry little heat, the phonons' widths are on average 2.4% of their frequencies. Four-phonon collisions make 6% of the scattering of those that carry the heat.", "Half of the heat is carried by phonons below 69 cm⁻¹, and nine tenths below 187, in a spectrum that reaches 782. Half is carried by free paths of over 29 nm, in modes that hold 0.66% of the heat capacity. Half is carried by phonons that are faster than 3.0 km/s, and half by those that live longer than 7.8 ps. These medians follow whichever modes still carry the heat, so more scattering can raise them.", "By frequency, in steps of 50 cm⁻¹ from zero, the shares of the heat are 26, 47, 12, 6, 3 and 1%, with 5% above 300. By branch, counted from the lowest at each wavevector, the first 6 carry 19, 24, 26, 5, 6 and 2%, and the other 54 together 19%.", "These are the 8 modes with the largest shares of the heat on this mesh of 315 wavevectors, each with its number of equivalent wavevectors, its frequency, speed and lifetime, and their joint share: branch 3 at q = (1/9, 0, −1/45), ×2, 51 cm⁻¹, 6.3 km/s, 26 ps, 4.7%; branch 3 at q = (0, 1/7, 1/5), ×4, 77 cm⁻¹, 5.8 km/s, 12 ps, 3.6%; branch 3 at q = (1/9, 0, −2/9), ×2, 49 cm⁻¹, 5.6 km/s, 20 ps, 3.1%; branch 3 at q = (0, 0, 1/5), ×2, 55 cm⁻¹, 6.2 km/s, 14 ps, 2.6%; branch 3 at q = (0, 1/7, 0), ×2, 51 cm⁻¹, 5.7 km/s, 14 ps, 2.6%; branch 3 at q = (1/9, 1/7, −1/45), ×4, 70 cm⁻¹, 5.7 km/s, 8.9 ps, 2.5%; branch 2 at q = (0, 0, 1/5), ×2, 33 cm⁻¹, 3.7 km/s, 34 ps, 2.3%; branch 2 at q = (0, 1/7, 0), ×2, 31 cm⁻¹, 3.6 km/s, 30 ps, 2.1%. The modes nearest Γ also stand for the longer waves that the mesh misses, so their shares, and those of the lowest frequencies, depend on the mesh.", "It would be 6% higher without four-phonon scattering, the same with one isotope of each element, and the same by relaxation times. Tunnelling between modes gives 10% of it, or 0.47 W/(m K), which is left out of the shares of the heat above. Our own correction for the longest sound waves, which phono3py's mesh samples poorly, gives 15% of the conductivity. In grains of 100 nm, whose walls scatter every phonon, it is 3.41 W/(m K), or 74% as much. That includes 0.47 W/(m K) of tunnelling, which was calculated again with the walls' scattering added to the modes' widths. Of the heat in those grains, tunnelling aside, half is carried below 79 cm⁻¹ and nine tenths below 216, and the lowest three branches carry 59%. With tunnelling, the conductivity within such a grain is 3.20 W/(m K) along a, 3.19 along b and 3.60 along c. Tunnelling isn't calculated again for the mean values without four-phonon scattering and with one isotope of each element, but is held at 0.47 W/(m K).", "By the fitted force constants, the lowest optical mode at Γ is 93 cm⁻¹, moving the atoms mostly along a, with 62% of its kinetic energy on Re, 17% on Ca and 16% on O; and the lowest mode of the waves that double the cell, at q = (0, 0, 1/2), is 67 cm⁻¹, moving the atoms mostly along a, with 50% of its kinetic energy on Re, 21% on O, 17% on Ca and 12% on Co. A mode can be low because its atoms are heavy, so these shares needn't show which atom is held most loosely.", "A separate calculation of its harmonic spectrum, by frozen waves, found no imaginary mode at its own wavevectors.", "The remaining notes are on the crystal's structure and ground state.", "The lowest calculated mixture of competing phases rests on the fitted energy of Co, with which that metal's compounds are usually off by 0.1 eV for each of its atoms, and seldom by over 0.3. Alloys and other metal-rich compounds of Co are left out in r²SCAN+U, and one of them might lower the mixture.", "The crystal has moments on Re, which has no U, and in our tests on such compounds so narrow a gap in r²SCAN+U was typically a seventh of HSE06's."]}, "run_times": {"this_property": ["Drawing of randomly displaced supercells: 2 s on 4 vCPUs (AMD EPYC).", "r²SCAN+U single point, 74 runs (spin-polarised): from 68 s (60 atoms, 30 k-points) to 67 min (100 atoms, 48 k-points) on 16 vCPUs, summing to 13 h.", "phono3py and FourPhonon, phonon Boltzmann transport with three-phonon scattering and randomly sampled four-phonon processes, after a fit of force constants to given forces (20 atoms, 315 three-phonon q-points): 5.0 min on 16 vCPUs (Intel Xeon).", "Together these used 212 vCPU-hours."]}}